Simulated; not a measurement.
{"formula": "V8Cr2Mn", "space_group": "C2/m", "property": "magnetic moments under pressure", "method": {"name": "r²SCAN, from cells of slightly less and more volume with the shape and atoms relaxed, at 0 K", "program": "dft", "known_error": "In our tests of r²SCAN on three strongly magnetic metals, the net moment's fall with pressure was within 12% of the measured one in two of them, but three times too small in YFe₂, and in 29 crystals whose d ln m/d ln V was 1 or more, another meta-GGA found no magnetic order in half, and typically differed by a factor of two in the rest."}, "notes": ["The remaining notes are on the crystal's structure and ground state.", "r²SCAN puts the magnetic metals Cr, Fe and Co too low in energy beside many of their compounds, so one that has been made can seem unstable, most of all where that element is among its competing phases.", "r²SCAN can give a metal moments that are too large, or that the real one lacks, and can choose the wrong order."], "caution": "Some of these results are doubtful; see the notes after them.", "structure": {"cell": {"a": 13.69, "b": 4.181, "c": 4.882, "beta": 90.62}, "sites": [["V", "4i", 0.0903, 0, 0.4433], ["V", "4i", 0.1803, 0, 0.9119], ["V", "4i", 0.277, 0, 0.3769], ["V", "4i", 0.457, 0, 0.2637], ["Cr", "4i", 0.3634, 0, 0.819], ["Mn", "2a", 0, 0, 0]], "relaxed_in": "r²SCAN", "starting_structure": "a calculated one from the Alexandria database"}, "values": {"log_moment_slope_with_log_volume": 17.5, "hydrostatic_bulk_modulus_GPa": 122}, "ground_state": {"method": "r²SCAN", "program": "dft", "energy_above_hull_meV_per_atom": 16, "magnetic_order": "ferrimagnetic", "kind_of_order_is_decided_in_this_method": false}, "notes_on_the_results": {"notes": ["With 2% less and more volume (steps of 0.02 in ln V), and the shape and atoms relaxed, in the same magnetic order, the pressure changes by +2.64 and −2.23 GPa, which is a bulk modulus of 122 GPa. Each 1% of volume changes a by 0.32%, b by 0.27% and c by 0.40%, and the angles too.", "The integral of the spin density's size, which is 0.73 μB per atom, changes by −40.62% when squeezed and by +29.51% when stretched, so d ln m/d ln V is 17.53. The net moment changes by −0.579 and +0.250 μB per formula unit.", "Its elastic constants didn't settle whether the structure is mechanically stable, and these results are for it with its symmetry kept.", "The remaining notes are on the crystal's structure and ground state.", "The magnetic order is undecided, since the lowest states are too close to rank with confidence."]}, "run_times": {"this_property": ["r²SCAN relaxation in a fixed cell, 11 runs (11 atoms, 672 k-points, spin-polarised): from 49 s (3 steps) to 1.7 min (4 steps) on 16 vCPUs (AMD EPYC), summing to 14 min."]}}